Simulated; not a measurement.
{"formula": "PbTe", "space_group": "Fm-3m", "property": "self-trapping of a carrier as a small polaron", "of": {"carrier": "electron"}, "method": {"name": "r²SCAN+rVV10 supercell at one k-point, searched from several distortions in PBEsol, with the carrier's self-interaction avoided by taking its energy from an orbital of the distorted, neutral cell and its forces from a run with a twentieth of it", "program": "VASP 6.6.1, with our DFT code for the permittivities", "known_error": "In 34 cases in oxides and halides, of which only three were free holes, it agreed with measurement on whether a carrier traps itself."}, "notes": ["A starting distortion around a single atom was calculated for Pb, and for no other element.", "The values leave out spin–orbit coupling.", "The remaining notes are on the crystal's structure and ground state.", "The ground state's two gaps alone don't show whether spin–orbit coupling has inverted the bands.", "Without spin–orbit coupling, the gap in r²SCAN+rVV10 of a compound of Pb, Bi or Po can be far wider than the real one, as it is in PbTe and Bi₂Te₃.", "With spin–orbit coupling a gap in r²SCAN+rVV10 is usually too narrow, unless the bands are inverted, so it needn't be nearer the real one than the gap without."], "values": {"trapping_energy_eV": 0.0}, "structure": {"cell": {"a": 6.49}, "sites": [["Pb", "4a", 0, 0, 0], ["Te", "4b", 0.5, 0.5, 0.5]], "relaxed_in": "r²SCAN+rVV10", "starting_structure": "a calculated one from the Materials Project"}, "ground_state": {"method": "r²SCAN+rVV10", "program": "our DFT code", "energy_above_hull_meV_per_atom": 0, "magnetic_order": "none"}, "repeats": [{"of": "the study of self-trapping", "report": ["Self-trapping wasn't repeated, since no localised state was found."]}], "notes_on_the_results": {"notes": ["The supercell has 54 atoms, and its images lie 13.8 Å apart. In that cell, at one mean-value k-point, away from Γ, VASP relaxed two starting distortions with PBEsol, in which none bound the electron, and then the likeliest of them with r²SCAN+rVV10. In r²SCAN+rVV10, at that k-point, the undistorted cell's lowest empty orbital is 68% on Pb and 32% on Te, counting only what lies within spheres about the atoms, which would miss much of it if it is s-like.", "No self-trapped electron was found. From the likeliest starting structure it spread too far to count as localised in both functionals, even when the forces that it exerts on the atoms were artificially increased. So the trapping energy is given as 0. A large polaron, wider than the cell, isn't ruled out.", "The remaining notes are on the crystal's structure and ground state.", "The crystal's relaxation began in space group Pnma with 8 atoms in the primitive cell, and ended within 0.03 Å of the higher symmetry of space group Fm-3m."]}, "run_times": {"this_property": ["Our DFT code, r²SCAN single point, 2 runs (2 atoms): 5 s (5×5×5 k-mesh) and 5 s (8×8×8 k-mesh) on 4 vCPUs (AMD EPYC).", "Our DFT code, r²SCAN single point with band energies, 2 runs (2 atoms, 5×5×5 k-mesh): 6 s (bands at 47 k-points) and 6 s (bands at 13 k-points) on 4 vCPUs (AMD EPYC).", "Our DFT code, r²SCAN DFPT Γ-point phonons, permittivity and Born charges with their ground state (2 atoms, 7×7×7 k-mesh, 11×11×11 k-mesh for the density and further k-points of its own for the field's response): 56 s on 4 vCPUs (AMD EPYC).", "Our DFT code, r²SCAN DFPT Γ-point phonons with their ground state (2 atoms, 11×11×11 k-mesh): 16 s on 4 vCPUs (AMD EPYC)."]}}